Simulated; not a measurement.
{"fragment": "Al(CH3CH(CH3)O)(N(CH3)2)2", "formula": "AlC7H19N2O", "face": "Al₃Ti(110)", "about": "Part of a network of reactions for the thermal atomic layer deposition of Al3Ti on itself. The slab was cut from the crystal at rev-vdW-DF2's lattice (a = 3.833, c = 8.610 Å), and is 8.1 Å thick, with its lowest 57% of atoms held and Al outermost. In rev-vdW-DF2 it had the lowest surface energy of 23 endings of 9 low-index faces that aren't polar, each in its smallest cell, at chemical potentials midway between those of the film's equilibria with its two neighbouring solids. In rev-vdW-DF2's tests of this slab with Cl, CO and an adatom, a finer k-mesh than the energies' moved an energy of adsorption by up to 0.03 eV (1.9%), a wider cell (where the site was the same) by 0.007 eV (0.5%), and more held layers by 0.07 eV (4.5%), where the percentages are of those energies' mean size.", "method": "Plane-wave PAW DFT. rev-vdW-DF2 made the structures and vibrations, from starts that learned potentials proposed, and r²SCAN+rVV10, optB88-vdW and RPBE are single points on those structures. optB88-vdW is close kin to rev-vdW-DF2, so their agreement shows little, and RPBE has no dispersion, so it binds large fragments too weakly. A star marks what is adsorbed. Each fragment is alone in its cell on a clean face, where a film that grows is crowded and rough. Energies are electronic, with no zero-point energy unless they say so. The slab is Al88Ti24, with its lowest 64 atoms held, in a cell of 1.87 nm² by 27.5 Å, with a dipole correction. Its k-mesh is 2×2 shifted for structures and 2×2 shifted for energies, which are extrapolated from a Gaussian smearing of 0.2 eV. Each energy had a search for lower electronic states. rev-vdW-DF2's also tested for a magnet, and the other methods have spin only where it found one. Free molecules and solids were relaxed in rev-vdW-DF2 too, in cells and meshes of their own, and each method has one cutoff for them and the slab. Atoms count as bonded within 1.22 times the sum of their covalent radii plus 0.1 Å, and hollows of different stacking aren't told apart. Wavenumbers are with the slab held still, so by the reduced mass the stretch of a bond to one of its atoms is too low, by up to about half where that atom is much the lighter.", "search": "The learned potential PET-MAD relaxed 112 starts, which were made by docking it at random sites. It then tried 96 changes to the lowest. Another learned potential relaxed 144 more starts. DFT relaxed 4 of the proposed structures.", "known_errors": ["Against 9 binding energies of H, O and small molecules on Ru, Rh and Ir, derived from measurements, the mean absolute error was 0.33 eV (29% of the mean size) in rev-vdW-DF2, 0.49 (43%) in r²SCAN+rVV10, 0.33 (29%) in optB88-vdW and 0.29 (25%) in RPBE. In rev-vdW-DF2, all of them were too strong. RPBE's error is mostly that of NH₃ and two alkanes, which it binds too weakly or not at all. In rev-vdW-DF2, 7 differences between them of over 0.2 eV (0.61 on average) were 25% off, and 100% had the right sign. So rev-vdW-DF2 missed our pass mark (0.2 eV and 25%, with differences under 50% off and 85% right in sign). Trends between faces are barely tested. No measured case had a halogen, a precursor or a large ligand, or was on Mo or a compound.", "In all 26 whole reactions that were checked against tabulated enthalpies (of metal halides, carbonyls and RuO₄), all four methods put the way from the gaseous precursor to the film too far uphill, by a mean 1.6 to 1.9 eV a molecule (47% to 57% of the mean size). Their spread doesn't show this error, and how it's shared among the steps is unknown.", "A random 75 early fragments were searched again, about three times as hard and from another seed. In rev-vdW-DF2 that found a state over 0.1 eV lower (3% of a mean formation energy) in 6 of them, by at most 0.8 eV. The larger ones among them had had about 50 to 65 starts on PET-MAD, where later ones have 112."], "first_starts_that_became_something_else_on_PET-MAD": {"Al(N(CH3)2)2* + CH3CH(CH3)O*": 2}, "adsorption_energy_eV": {"reaction": "Al(CH3CH(CH3)O)(N(CH3)2)2(g) → Al(CH3CH(CH3)O)(N(CH3)2)2*", "rev-vdW-DF2": -3.02, "r²SCAN+rVV10": -3.23, "optB88-vdW": -3.07, "RPBE": -1.1, "range": "2.13 eV, 82% of their mean size (0.21 eV without RPBE)", "signs": "agree"}, "formation_energy_eV": {"reaction": "Al(solid) + 7 CH4(g) + H2O(g) + 2 NH3(g) → Al(CH3CH(CH3)O)(N(CH3)2)2* + 8.5 H2(g)", "rev-vdW-DF2": 1.66, "r²SCAN+rVV10": 2.2, "optB88-vdW": 1.25, "RPBE": 5.22, "range": "3.97 eV, 154% of their mean size (0.95 eV without RPBE)", "signs": "agree"}, "desorption": {"about": "Whole, by detailed balance with an ideal gas, assuming that every collision sticks with no barrier, on 15 sites a nm². It may react sooner. The adsorbate's atoms vibrate harmonically on a rigid slab, with imaginary modes and those under 50 cm⁻¹ raised to that, which understates the entropy of what is loosely bound.", "°C": [200, 300, 400], "rev-vdW-DF2_zero_point_change_on_adsorbing_eV": 0.06, "free_energy_of_adsorption_at_10_Pa_eV": {"rev-vdW-DF2": [-1.27, -0.91, -0.56], "r²SCAN+rVV10": [-1.48, -1.13, -0.77], "optB88-vdW": [-1.32, -0.96, -0.61], "RPBE": [0.66, 1.01, 1.37]}, "log10_rate_constant_per_s": {"rev-vdW-DF2": [-9.7, -4.3, -0.5], "r²SCAN+rVV10": [-12.0, -6.2, -2.1], "optB88-vdW": [-10.2, -4.7, -0.8], "RPBE": [10.8, 12.7, 13.9], "range": [22.8, 18.9, 16.0], "range_without_RPBE": [2.3, 1.9, 1.6]}}, "in_rev-vdW-DF2": {"bonded": "Al to 3 Al and 1 Ti; O to 1 Al; N to 1 Al (×2)", "bonds_to_the_slab_Å": {"Al1–Al(s)": [2.69, 2.77, 2.86], "Al1–Ti(s)": [2.78], "O12–Al(s)": [1.91], "N17–Al(s)": [2.11], "N26–Al(s)": [2.1]}, "own_bonds_Å": {"C2–C6": 1.52, "C6–C8": 1.53, "Al1–O12": 1.88, "C6–O12": 1.46, "Al1–N17": 1.99, "C13–N17": 1.48, "N17–C18": 1.47, "Al1–N26": 1.99, "C22–N26": 1.48, "N26–C27": 1.48}, "bader_charge_e": -1.26, "bader_charges_e": {"Al1": 1.51, "C2": 0.01, "C6": 0.46, "C8": 0.03, "O12": -1.45, "C13": 0.3, "N17": -1.47, "C18": 0.29, "C22": 0.29, "N26": -1.48, "C27": 0.29}, "work_function_eV": {"clean": 4.31, "with_it": 3.46}, "d_band_centre_of_the_bonded_atoms_when_clean_eV": 1.23, "largest_move_of_a_slab_atom_Å": 0.24, "wavenumbers_cm-1": "60 75 86 91 106 127 136 159 166 174 188 200 208 221 242 250 254 265 268 284 314 319 336 357 359 399 415 434 483 508 516 546 810 877 891 898 913 919 1016 1019 1073 1075 1089 1091 1096 1117 1131 1133 1144 1199 1201 1314 1322 1351 1367 1379 1382 1404 1408 1409 1417 1423 1426 1433 1435 1439 1440 1444 1450 1458 1466 2868 2878 2885 2895 2896 2918 2931 2940 2943 2949 2952 2956 2961 3001 3001 3003 3020 3033 3037", "poses_and_their_eV_above_it_on_the_structures_mesh": [["Al to 3 Al and 1 Ti; O to 1 Al; N to 1 Al (×2)", 0.0], ["Al to 3 Al and 1 Ti; O to 1 Al; N to 1 Al (×2)", 0.05], ["Al to 4 Al and 1 Ti; O to 1 Al; N to 1 Al", 0.1], ["Al to 4 Al and 1 Ti; N to 1 Al (×2)", 0.12]], "structure_Å": "Al1 0.00 0.00 1.47; C2 -3.82 -1.16 3.03; H3 -4.40 -1.13 2.10; H4 -4.50 -0.95 3.86; H5 -3.42 -2.18 3.15; C6 -2.70 -0.14 3.02; H7 -3.12 0.87 2.85; C8 -1.95 -0.15 4.36; H9 -0.96 0.31 4.28; H10 -1.83 -1.18 4.73; H11 -2.53 0.41 5.11; O12 -1.78 -0.39 1.91; C13 -0.12 -2.62 3.05; H14 -0.01 -2.29 4.10; H15 -1.19 -2.62 2.79; H16 0.25 -3.66 2.99; N17 0.64 -1.76 2.12; C18 2.06 -1.82 2.54; H19 2.17 -1.44 3.58; H20 2.44 -2.86 2.53; H21 2.69 -1.22 1.87; C22 -0.67 2.60 2.85; H23 -0.78 2.31 3.91; H24 -0.43 3.68 2.83; H25 -1.64 2.46 2.35; N26 0.38 1.82 2.17; C27 1.64 1.97 2.94; H28 1.95 3.03 2.99; H29 2.46 1.40 2.47; H30 1.51 1.59 3.98; Ti(s) 0.35 0.01 -1.29; Al(s) -2.16 -0.78 0.08; Al(s) 0.60 2.48 0.19; Al(s) 0.25 -2.43 0.17"}, "run_times": ["a search for a fragment's poses with the learned potential PET-MAD (142 atoms): 944 s on 16 vCPUs (AMD EPYC).", "relaxations with a learned potential, and not DFT (142 atoms): 34 s on one shared H100.", "rev-vdW-DF2 relaxation of a slab, 5 runs (112 to 142 atoms): 39 to 192 s each on 16 vCPUs (AMD EPYC, Intel Xeon).", "rev-vdW-DF2 single point on a slab, with a search for lower electronic states, 3 runs (112 to 142 atoms): 21 to 306 s each on 16 vCPUs (AMD EPYC, Intel Xeon).", "r²SCAN+rVV10 single point on a slab, with a search for lower electronic states, 2 runs (112 to 142 atoms): 112 to 121 s each on 16 vCPUs (AMD EPYC).", "optB88-vdW single point on a slab, with a search for lower electronic states, 2 runs (112 to 142 atoms): 41 to 274 s each on 16 vCPUs (AMD EPYC, Intel Xeon).", "RPBE single point on a slab, with a search for lower electronic states, 2 runs (112 to 142 atoms): 27 to 38 s each on 16 vCPUs (AMD EPYC).", "rev-vdW-DF2 force constants of an adsorbate by finite differences in the DFT code, 5 runs (142 atoms): 818 to 1,036 s each on 16 vCPUs (AMD EPYC, Intel Xeon)."]}